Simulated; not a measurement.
{"formula": "BiScO3", "space_group": "C2/c", "property": "orbital make-up of the electronic states", "method": {"name": "r²SCAN, with Löwdin's projections of the states", "program": "our DFT code", "known_error": "In our tests on 61 crystals, our DFT code and VASP agreed within 0.05 eV on a centre and 1 point on a share nine times in ten, but another choice of orbitals often changes a share by 10 to 60% of itself, and typically moves a centre by 0.1 eV, or by 0.3 for an early metal's d and 0.7 for a metal's p."}, "notes": ["Our DFT code projects the states on free atoms' orbitals, made orthogonal by Löwdin's method, and our own script averages over energy, so counts and shares are approximate.", "A shell's centre is the mean energy of the middle 80% of its filled states, over all its element's atoms, and its marks are the means around their 10% and 90% points. Its count includes its share of the bonds, so a formally empty shell has one too.", "What a shell has below the lowest energy that is counted, as in the 2s bands of N, O and F, is left out, so its count can be short.", "Energies are from the valence-band top, and states are counted down to −12 eV, or −17 for Bi 6s. A shell may have gaps between its marks, so its centre is a mean and needn't be a level. Weight in a distant band can pull a mark far out, and the centre too.", "The shares of the highest filled and the lowest empty state are means over any states that are degenerate with them. Those within 0.3 eV can differ, since a flatter band nearby can outweigh that state.", "The rest of the states lies in shells that aren't named, such as most elements' outer s, or in no orbital, as between the atoms. Most metals' empty p shells aren't projected on, so their neighbours' counts and shares take in part of that weight.", "The d shell of Sc is wide enough to take in part of the neighbours' states, so its weight in the filled states can be too high.", "These states are calculated without spin–orbit coupling, which would split Bi 6p.", "The remaining notes are on the crystal's structure and ground state.", "With spin–orbit coupling a gap in r²SCAN is usually too narrow, so it needn't be nearer the real one than the gap without."], "structure": {"cell": {"a": 9.889, "b": 5.833, "c": 10.063, "beta": 108.47}, "sites": [["Bi", "8f", 0.1354, 0.1826, 0.6337], ["Sc", "4c", 0.25, 0.25, 0], ["Sc", "4e", 0, 0.2479, 0.25], ["O", "8f", 0.0809, 0.182, 0.082], ["O", "8f", 0.1474, 0.0317, 0.8344], ["O", "8f", 0.1602, 0.4642, 0.3673]], "relaxed_in": "r²SCAN", "starting_structure": "a calculated one from the Materials Project"}, "values": {"filled_shells": {"Bi 6s": {"electrons_per_atom": 1.7, "centre_eV": -7.95, "lower_mark_eV": -9.3, "upper_mark_eV": -0.7}, "Bi 6p": {"electrons_per_atom": 1.4, "centre_eV": -3.2, "lower_mark_eV": -4.3, "upper_mark_eV": -1.1}, "Sc 3d": {"electrons_per_atom": 1.2, "centre_eV": -2.65, "lower_mark_eV": -4.8, "upper_mark_eV": -1.0}, "O 2p": {"electrons_per_atom": 5.0, "centre_eV": -2.07, "lower_mark_eV": -4.0, "upper_mark_eV": -0.6}}, "shares_within_0.3_eV_of_the_valence_band_top_percent": {"O 2p": 81, "Bi 6s": 11, "Bi 6p": 4, "Sc 3d": 2, "the rest": 2}, "shares_within_0.3_eV_of_the_conduction_band_bottom_percent": {"Bi 6p": 60, "O 2p": 15, "Sc 3d": 9, "the rest": 17}, "shares_of_the_highest_filled_state_percent": {"O 2p": 77, "Bi 6s": 15, "Bi 6p": 6, "the rest": 2}, "shares_of_the_lowest_empty_state_percent": {"Bi 6p": 60, "O 2p": 14, "Sc 3d": 8, "the rest": 18}}, "ground_state": {"method": "r²SCAN", "program": "our DFT code", "energy_above_hull_meV_per_atom": 25, "magnetic_order": "none"}, "notes_on_the_results": {"notes": ["The remaining notes are on the crystal's structure and ground state.", "The crystal's relaxation began in space group Cc with 20 atoms in the primitive cell, and ended within 0.03 Å of the higher symmetry of space group C2/c.", "Without spin–orbit coupling, a wide gap in r²SCAN of an oxide of Bi is typically within about 10% of the measured edge of absorption."]}, "run_times": {"this_property": ["Our DFT code, r²SCAN single point with density of states (20 atoms, 75 k-points, 726-point k-mesh for the density of states): 49 s on 16 vCPUs (AMD EPYC)."]}}